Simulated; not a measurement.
{"formula": "CuSO4·5H2O", "space_group": "P-1", "property": "relaxed structure and ground state", "method": {"name": "PBEsol", "program": "VASP 6.6.1", "in_general": "The crystal is relaxed with density functional theory in VASP, a plane-wave PAW code, using PBEsol, a GGA functional, with spin. DFT starts from a learned potential's guess (PET-MAD or PET-OMat) where that lies near the starting structure, and from the starting structure too where the guess goes far. A few collinear magnetic orders are tried wherever a moment survives, and the relaxation keeps the starting symmetry unless such an order lowers it. All this is at 0 K, for perfectly ordered crystals, without zero-point energy, spin–orbit coupling, a Hubbard U or long-range dispersion forces. VASP gives the energies, forces and stresses, and our own optimiser moves the atoms and the cell, with the stress corrected for the finite cutoff."}, "values": {"volume_Å3_per_atom": 8.57, "density_g_per_cm3": 2.3, "formation_energy_eV_per_atom": -1.133, "band_gap_eV": 0.79, "least_direct_gap_eV": 1.06, "magnetic_order": "ferromagnetic", "net_spin_moment_μB_per_formula_unit": 1.0, "largest_atomic_spin_moment_μB": 0.68}, "structure": {"cell": {"a": 5.901, "b": 5.96, "c": 10.943, "alpha": 77.88, "beta": 82.2, "gamma": 73.61}, "sites": [["Cu", "1a", 0, 0, 0], ["Cu", "1g", 0, 0.5, 0.5], ["H", "2i", 0.0511, 0.2196, 0.7034], ["H", "2i", 0.1344, 0.301, 0.0915], ["H", "2i", 0.1514, 0.6499, 0.8784], ["H", "2i", 0.2466, 0.7814, 0.5016], ["H", "2i", 0.2442, 0.6133, 0.6392], ["H", "2i", 0.3246, 0.8692, 0.3075], ["H", "2i", 0.3153, 0.1839, 0.6285], ["H", "2i", 0.3566, 0.08, 0.3679], ["H", "2i", 0.3215, 0.2023, 0.8681], ["H", "2i", 0.4186, 0.9083, 0.8836], ["S", "2i", 0.3942, 0.4864, 0.2192], ["O", "2i", 0.0122, 0.7275, 0.9325], ["O", "2i", 0.1475, 0.6961, 0.5677], ["O", "2i", 0.1395, 0.2177, 0.6197], ["O", "2i", 0.2278, 0.7275, 0.1954], ["O", "2i", 0.277, 0.0483, 0.8894], ["O", "2i", 0.3458, 0.3644, 0.3489], ["O", "2i", 0.378, 0.3411, 0.1265], ["O", "2i", 0.3934, 0.9018, 0.3776], ["O", "2i", 0.3566, 0.4845, 0.7948]], "relaxed_in": "PBEsol", "starting_structure": "a calculated one from the Materials Project", "before_relaxation": {"space_group": "P-1", "cell": {"a": 5.971, "b": 6.057, "c": 10.837, "alpha": 77.61, "beta": 82.36, "gamma": 72.98}, "sites": [["Cu", "1a", 0, 0, 0], ["Cu", "1g", 0, 0.5, 0.5], ["H", "2i", 0.0646, 0.2029, 0.7028], ["H", "2i", 0.1204, 0.3038, 0.0991], ["H", "2i", 0.1644, 0.6391, 0.8808], ["H", "2i", 0.2358, 0.7827, 0.5094], ["H", "2i", 0.2543, 0.6005, 0.6419], ["H", "2i", 0.3062, 0.9056, 0.3048], ["H", "2i", 0.3226, 0.1673, 0.6273], ["H", "2i", 0.3368, 0.1042, 0.3695], ["H", "2i", 0.3431, 0.1832, 0.8766], ["H", "2i", 0.4307, 0.8949, 0.8927], ["S", "2i", 0.3771, 0.5081, 0.215], ["O", "2i", 0.0192, 0.7419, 0.9169], ["O", "2i", 0.1484, 0.6884, 0.5745], ["O", "2i", 0.1497, 0.2063, 0.6179], ["O", "2i", 0.2046, 0.7436, 0.1898], ["O", "2i", 0.2965, 0.0344, 0.9039], ["O", "2i", 0.3361, 0.3913, 0.3482], ["O", "2i", 0.3619, 0.3593, 0.1246], ["O", "2i", 0.3739, 0.93, 0.3772], ["O", "2i", 0.3785, 0.4588, 0.8023]]}}, "measured": ["Measured at an unlisted temperature: a = 5.986 Å, b = 6.141 Å, c = 10.736 Å, α = 77.33°, β = 82.27° and γ = 72.57° (Bacon and Titterton, Zeitschrift für Kristallographie, 1975; COD 9008253). The relaxed volume is 1.8% smaller. In the measured cell, the relaxed fractional coordinates put every atom within 0.26 Å of its measured place."], "notes_on_the_results": {"notes": ["Relaxed CuSO₄·5H₂O: space group P-1, 42 atoms in the primitive cell, 8.57 Å³ per atom, 2.30 g/cm³", "Neighbours: Cu1 has 6 O (2 at 1.90, 2 at 1.95 and 2 at 2.67 Å) [CuO₄ square]. Cu2 has 6 O (4 at 1.95 and 2 at 2.50 Å). H1, H5, H6 and H9 have 1 O at 0.99 to 1.00 Å, and face 1 O at 1.76 to 1.85 Å (O–H···O 152 to 166°). H2, H3, H4, H7, H8 and H10 have 1 O at 1.00 to 1.01 Å, and face 1 O at 1.63 to 1.65 Å (O–H···O 169 to 178°). S has 4 O (1 at 1.48, 2 at 1.49 and 1 at 1.51 Å). O1, O2, O3 and O5 have 2 H at 0.99 to 1.01 Å (108 to 112° apart) and 1 Cu at 1.90 to 1.95 Å. O4 and O6 have 1 S at 1.48 to 1.49 Å and 1 Cu at 2.50 to 2.67 Å (S–O–Cu 127 to 135°). O7 and O9 have 1 S at 1.49 to 1.51 Å. O8 has 2 H at 0.99 and 1.01 Å (107° apart).", "The strongest bonds, judged by their lengths, form separate CuH₈S₂O₁₂, CuO₄H₈ and H₂O groups, and the shortest contact between those is H–O at 1.63 Å. Between atoms other than H it is O–O at 2.63 Å.", "DFT ends in this structure both from the starting structure and from a learned potential's guess.", "Formation energy: −1.133 eV per atom, from fcc Cu (space group Fm-3m), H₂ molecules, orthorhombic S₈ (space group Fddd) and O₂ molecules.", "Magnetism: undecided, since a doubled cell would be over our limit of 80 atoms, and so spins that are one cell apart couldn't be opposed, as in Cu–Cu pairs at 5.90 Å and Cu–Cu pairs at 5.96 Å. The results here are for the lowest order that was found without doubling the cell, which is ferromagnetic, with a net moment of 1.00 μB per formula unit (μ₀M = 0.065 T). There too, the lowest states are too close to rank with confidence. The moments within atomic spheres, whose radii are about 0.4 of each atom's shortest bond and so grow with it, are Cu1 0.68, Cu2 0.67, O1 0.03, O2 0.04, O3 0.04, O5 0.03 μB.", "This is the lowest state found from three collinear starts. On the structure relaxed from parallel spins, rougher runs with fewer k-points give the states these energies in meV per Cu, by the share of Cu1–Cu2 pairs that are opposed: parallel, 0; all at 5.66 Å, +0.1; no moments, +300. With each relaxed and with the full k-points, the best other state lies 0.1 meV per Cu higher. In the list, the state at +300 is a metal.", "Band gap (PBEsol): 0.79 eV, from the top of the valence bands at Γ in the majority spin to the bottom of the conduction bands at the zone-boundary point k = (0.5, 0, 0) in the other. The least direct gap within one spin is 1.06 eV, at the zone-boundary point k = (0.5, 0, 0). Here k is in the reciprocal axes of the conventional cell."]}, "run_times": {"this_calculation": ["The learned potential PET-MAD, first guess at the structure, which DFT may not use (42 atoms): 33 s on 4 vCPUs (AMD EPYC).", "VASP, PBEsol single point, 7 runs (42 atoms): from 92 s (30 k-points, light settings) to 12 min (96 k-points, spin-polarised) on 32 vCPUs, summing to 31 min.", "The learned potential PET-OMat, finite-difference Hessian to precondition DFT's relaxation, 5 runs (42 atoms): 18 to 33 s each on 4 vCPUs, summing to 1.9 min.", "VASP, PBEsol relaxation, 5 runs (42 atoms, spin-polarised): from 21 min (60 k-points, 3 steps) to 39 min (18 k-points, 11 steps) on 32 vCPUs, summing to 2.3 h.", "VASP, PBEsol single point with band energies (42 atoms, 60 k-points, bands at 250 k-points, spin-polarised): 33 min on 32 vCPUs (AMD EPYC).", "Together these used 107 vCPU-hours."]}}